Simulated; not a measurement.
{"material": "amorphous SiO₂/largely crystalline HfO₂ with an oxide layer of 50% Na and 50% Nb", "family": "dipole layers between amorphous silica and largely crystalline hafnia", "design": {"dopant": "Na", "codopant": "Nb", "share": 50}, "added_cations_1e14_per_cm2": {"Na": 3.63, "Nb": 3.63}, "method": "Learned potentials made this structure. NEP89 quenched the two films, and PET-MAD relaxed them, and then, with every mass set to 25 u, melted the middle of the stack at 5000 K, held it at 3200 K for 4.5 ps, cooled it to 1400 K in 9 ps and then to 100 K, and relaxed it. r²SCAN at 500 eV (PAW, Γ point, dipole correction) then relaxed it for up to 12 steps, towards 0.12 eV/Å. Atoms tagged 0 stayed where the potentials put them, and those tagged 2 moved as one body. The undoped stacks' and crystalline oxides' values were calculated beforehand in the DFT code, with the same PAW files. A threshold shift is the vacuum step of a blank, which is the same stack with a layer of HfO₂, less this stack's.", "check_against_measurements": "This method missed its check: for six elements, differences between mean shifts were 0.32 V off, where 0.25 was allowed and predicting no change gives 0.44. That supports a large change's direction, and not its size. The other quantities are unchecked. No measured shift was compared for Na. No measured shift was compared for Nb.", "limits": "There is no silicon channel, gate metal or fixed charge, and the layer was put at the interface by hand. The potentials have no explicit long-range electrostatics. PET-MAD's energies favour large dipoles more than r²SCAN's do, so it probably exaggerates differences between layers. The slab's free faces can set its gap. The melt's height is fixed by an assumed volume for each oxide, which the added thickness mostly repeats.", "note": "This is one small glass. Its step scatters from glass to glass by 0.6 to 1.2 V, depending on the layer, so only the mean of many is a prediction. A state's shares are as the DFT code divides it among the atoms, and another division would give other shares.", "zero_of_the_shifts": "The blank only adds HfO₂ to HfO₂, which should shift nothing, yet its vacuum step lies 0.26 ± 0.05 V from that of the stack with no layer, for an unknown cause. So the zero of these shifts is unsure by about that much, and those from the blank were mostly more negative than the measured ones.", "threshold_shift_of_all_cells_V": {"mean": -1.181, "standard_error": 0.086, "cells": 126, "mean_from_the_stack_with_no_layer": -0.92}, "r2SCAN": {"vacuum_step_hafnia_less_silica_eV": -0.422, "slab_gap_eV": 3.098, "highest_filled_state_shares": {"O": 0.95, "Si": 0.0, "Hf": 0.05, "Na": 0.0, "Nb": 0.0}, "lowest_empty_state_shares": {"O": 0.31, "Si": 0.02, "Hf": 0.01, "Na": 0.0, "Nb": 0.66}, "threshold_shift_V": -1.137, "largest_force_left_eV_per_angstrom": 0.099, "dopants": {"Na": {"effective_coordination_number": 4.34, "oxygen_bond_angstrom": 2.456, "share_of_its_oxygens_on_Si": 0.35, "share_of_its_oxygens_on_Hf": 0.59}, "Nb": {"effective_coordination_number": 4.67, "oxygen_bond_angstrom": 1.931, "share_of_its_oxygens_on_Si": 0.38, "share_of_its_oxygens_on_Hf": 0.38}}, "Si_O_Si_bridges": 44, "oxygens_on_one_Si": 8, "O_O_bonds": 0}, "structure_from_the_learned_potentials": {"cell_angstrom": [10.5, 10.5, 29.0], "elements": "O O Si O O O O Si Si O O Si O O O Si O O Si Si Si O O Si O O O Si O O Si Si O O O O O Si Si O O O Si Si O O Si O O Si O O O O O O O O O Si O Si Si O O O O Si Si O O Si O Hf O Hf O Hf Hf O O Hf Hf O O O O Hf O O O O O O O Hf O Hf O Hf O Hf O O Hf O O Hf O O O Hf O Hf O O O O O Hf O O O Hf O O O O Hf Hf O Hf Hf Hf O O O Hf O O O O O Hf O Na Na O O O O O O Nb O O O O Nb O Nb Nb Na Na", "tags": "01110100010100111001001000001100110001001010111011101010000110101111011111221112112122221122211211111212211122222222111112111212122112122221122211111111111111111111", "positions_angstrom": [[2.293, 9.936, 7.23], [7.701, 0.584, 10.141], [2.987, 8.326, 14.271], [3.005, 5.472, 10.931], [10.026, 10.475, 7.435], [9.288, 6.015, 12.064], [7.614, 9.796, 6.126], [3.198, 8.731, 6.636], [0.568, 2.601, 8.703], [3.514, 1.556, 12.56], [9.346, 1.275, 5.338], [4.547, 1.973, 11.386], [1.461, 1.271, 8.711], [9.196, 4.045, 5.47], [5.838, 2.717, 12.062], [6.474, 6.27, 9.864], [9.022, 5.945, 14.776], [6.15, 9.936, 8.282], [1.002, 10.329, 8.13], [9.758, 2.423, 13.135], [3.392, 6.002, 7.512], [3.493, 7.612, 7.788], [7.49, 4.496, 13.142], [0.441, 7.893, 5.835], [5.853, 1.203, 6.32], [0.282, 7.858, 7.477], [1.754, 5.787, 7.578], [6.083, 5.442, 6.777], [7.894, 7.071, 10.102], [5.136, 0.605, 10.674], [0.398, 6.431, 8.287], [9.341, 2.633, 6.259], [6.621, 4.797, 10.581], [3.793, 2.973, 10.39], [2.081, 8.043, 5.563], [0.166, 2.857, 7.161], [4.703, 9.292, 6.154], [3.002, 4.255, 9.813], [6.062, 10.117, 6.665], [10.09, 9.16, 5.254], [5.006, 5.168, 12.644], [6.029, 2.026, 8.781], [4.119, 6.286, 11.854], [9.2, 10.286, 6.03], [1.02, 9.292, 9.379], [1.494, 3.76, 9.411], [0.476, 9.537, 10.868], [9.614, 5.577, 7.692], [10.167, 0.404, 10.819], [6.288, 4.302, 12.111], [9.633, 2.491, 9.423], [6.267, 6.156, 8.22], [3.769, 9.704, 13.854], [4.55, 5.86, 6.311], [1.759, 9.825, 11.807], [10.116, 6.56, 5.323], [7.469, 5.895, 6.004], [5.995, 3.833, 6.781], [8.076, 2.392, 7.239], [6.232, 0.578, 9.456], [2.986, 8.066, 15.884], [9.087, 5.544, 6.115], [9.036, 1.446, 10.472], [3.85, 4.76, 8.482], [9.91, 8.428, 11.331], [3.408, 7.215, 13.056], [5.191, 6.942, 10.729], [9.372, 6.99, 10.828], [6.465, 2.39, 7.263], [8.807, 2.29, 11.803], [0.109, 6.504, 9.849], [8.979, 5.184, 13.419], [1.152, 7.195, 18.041], [8.163, 0.476, 19.591], [4.686, 0.257, 21.736], [8.178, 1.519, 23.315], [2.044, 0.676, 15.258], [1.196, 5.777, 19.608], [2.93, 3.074, 18.527], [6.424, 2.67, 23.744], [6.432, 6.869, 19.842], [6.427, 8.288, 18.328], [9.924, 4.104, 22.213], [9.923, 1.587, 19.792], [4.685, 5.507, 21.731], [9.931, 0.228, 23.69], [1.175, 0.262, 21.732], [4.68, 6.766, 23.313], [8.201, 9.6, 18.101], [8.218, 7.069, 18.094], [9.934, 7.92, 23.742], [8.181, 8.235, 21.929], [4.683, 8.234, 21.924], [6.42, 9.598, 20.029], [6.373, 4.343, 20.079], [4.679, 1.519, 23.316], [6.41, 1.61, 19.751], [4.702, 5.752, 19.606], [6.717, 3.236, 16.261], [6.342, 3.134, 18.367], [4.563, 1.853, 17.986], [1.176, 1.52, 23.314], [1.257, 9.736, 17.795], [1.175, 2.986, 21.923], [1.177, 6.77, 23.309], [2.872, 9.566, 19.898], [1.236, 4.429, 18.083], [10.006, 3.117, 18.377], [6.435, 0.229, 23.687], [4.678, 2.981, 21.921], [2.927, 5.477, 23.675], [9.931, 9.356, 22.216], [8.174, 5.512, 21.732], [2.926, 4.1, 22.21], [8.175, 2.985, 21.925], [1.17, 5.51, 21.729], [8.132, 4.343, 18.234], [2.913, 4.353, 20.1], [4.694, 9.604, 18.021], [9.87, 8.234, 18.419], [4.739, 7.083, 17.998], [2.928, 7.917, 23.741], [2.946, 1.624, 19.957], [4.666, 0.45, 19.559], [9.98, 4.35, 20.064], [6.429, 5.477, 23.688], [9.942, 6.847, 19.906], [6.428, 7.919, 23.746], [3.048, 8.203, 18.152], [6.434, 9.352, 22.218], [8.186, 0.262, 21.734], [1.21, 0.494, 19.592], [8.176, 5.721, 19.653], [6.427, 4.104, 22.215], [0.612, 1.518, 13.145], [9.926, 2.671, 23.742], [2.928, 0.228, 23.683], [8.18, 6.767, 23.317], [2.927, 2.668, 23.74], [2.961, 6.872, 19.745], [10.025, 9.58, 19.996], [1.18, 8.236, 21.919], [9.925, 5.478, 23.685], [2.931, 9.352, 22.216], [1.26, 1.921, 18.097], [7.343, 5.742, 16.162], [4.738, 0.261, 16.007], [7.096, 0.45, 15.822], [9.775, 0.366, 15.873], [8.097, 9.225, 13.879], [10.102, 3.968, 13.37], [4.629, 4.347, 18.137], [6.729, 8.2, 16.247], [2.218, 0.398, 13.319], [8.593, 1.924, 14.136], [9.916, 8.399, 16.249], [9.693, 3.154, 16.358], [8.183, 1.83, 17.99], [0.783, 9.867, 15.927], [1.395, 8.96, 14.175], [8.166, 2.126, 15.98], [8.111, 9.296, 15.625], [0.308, 5.909, 16.071], [7.165, 0.587, 12.897]]}, "structure_after_r2SCAN": {"cell_angstrom": [10.5, 10.5, 29.0], "elements": "O O Si O O O O Si Si O O Si O O O Si O O Si Si Si O O Si O O O Si O O Si Si O O O O O Si Si O O O Si Si O O Si O O Si O O O O O O O O O Si O Si Si O O O O Si Si O O Si O Hf O Hf O Hf Hf O O Hf Hf O O O O Hf O O O O O O O Hf O Hf O Hf O Hf O O Hf O O Hf O O O Hf O Hf O O O O O Hf O O O Hf O O O O Hf Hf O Hf Hf Hf O O O Hf O O O O O Hf O Na Na O O O O O O Nb O O O O Nb O Nb Nb Na Na", "tags": "01110100010100111001001000001100110001001010111011101010000110101111011111221112112122221122211211111212211122222222111112111212122112122221122211111111111111111111", "positions_angstrom": [[2.293, 9.936, 7.23], [7.632, 0.638, 10.245], [3.095, 8.013, 14.106], [3.01, 5.392, 10.865], [10.026, 10.475, 7.435], [9.444, 5.77, 12.098], [7.614, 9.796, 6.126], [3.198, 8.731, 6.636], [0.568, 2.601, 8.703], [3.58, 1.42, 12.631], [9.346, 1.275, 5.338], [4.512, 1.839, 11.376], [1.461, 1.271, 8.711], [9.196, 4.045, 5.47], [5.889, 2.532, 11.91], [6.562, 6.146, 9.847], [8.821, 5.779, 14.794], [6.15, 9.936, 8.282], [1.002, 10.329, 8.13], [9.812, 2.195, 13.189], [3.392, 6.002, 7.512], [3.493, 7.612, 7.788], [7.465, 4.329, 13.08], [0.441, 7.893, 5.835], [5.853, 1.203, 6.32], [0.282, 7.858, 7.477], [1.754, 5.787, 7.578], [6.083, 5.442, 6.777], [7.98, 6.913, 10.172], [5.016, 0.492, 10.571], [0.398, 6.431, 8.287], [9.341, 2.633, 6.259], [6.712, 4.638, 10.481], [3.738, 2.872, 10.399], [2.081, 8.043, 5.563], [0.166, 2.857, 7.161], [4.703, 9.292, 6.154], [3.007, 4.173, 9.783], [6.062, 10.117, 6.665], [10.09, 9.16, 5.254], [5.023, 4.913, 12.491], [6.029, 2.026, 8.781], [4.203, 6.09, 11.743], [9.2, 10.286, 6.03], [0.943, 9.313, 9.388], [1.479, 3.754, 9.394], [0.439, 9.478, 10.902], [9.614, 5.577, 7.692], [10.006, 0.27, 10.978], [6.327, 4.093, 11.98], [9.632, 2.346, 9.372], [6.267, 6.156, 8.22], [3.842, 9.427, 13.754], [4.55, 5.86, 6.311], [1.747, 9.777, 11.787], [10.116, 6.56, 5.323], [7.469, 5.895, 6.004], [5.995, 3.833, 6.781], [8.076, 2.392, 7.239], [6.204, 0.578, 9.464], [3.081, 7.67, 15.696], [9.087, 5.544, 6.115], [9.025, 1.442, 10.539], [3.85, 4.76, 8.482], [9.978, 8.276, 11.381], [3.542, 6.976, 12.923], [5.284, 6.793, 10.69], [9.455, 6.829, 10.902], [6.465, 2.39, 7.263], [9.048, 2.469, 11.762], [0.161, 6.418, 9.855], [8.924, 4.996, 13.426], [1.355, 6.128, 17.81], [8.328, -0.652, 19.349], [4.856, -0.88, 21.494], [8.348, 0.382, 23.072], [2.01, 0.144, 15.235], [1.367, 4.675, 19.361], [3.09, 1.971, 18.273], [6.594, 1.533, 23.501], [6.593, 5.76, 19.563], [6.584, 7.213, 18.089], [10.094, 2.968, 21.97], [10.06, 0.484, 19.564], [4.855, 4.37, 21.488], [10.101, -0.909, 23.447], [1.344, -0.875, 21.489], [4.85, 5.629, 23.07], [8.375, 8.506, 17.821], [8.396, 5.986, 17.819], [10.104, 6.783, 23.499], [8.351, 7.098, 21.686], [4.853, 7.097, 21.681], [6.619, 8.484, 19.796], [6.538, 3.236, 19.835], [4.849, 0.382, 23.072], [6.588, 0.503, 19.536], [4.856, 4.656, 19.355], [6.824, 2.08, 16.039], [6.507, 2.022, 18.145], [4.738, 0.761, 17.771], [1.346, 0.383, 23.071], [1.408, 8.71, 17.661], [1.345, 1.849, 21.68], [1.347, 5.633, 23.066], [3.05, 8.465, 19.706], [1.374, 3.342, 17.821], [10.143, 2.006, 18.136], [6.604, -0.908, 23.444], [4.848, 1.844, 21.678], [3.097, 4.34, 23.432], [10.101, 8.22, 21.973], [8.344, 4.375, 21.489], [3.096, 2.963, 21.967], [8.345, 1.848, 21.682], [1.339, 4.373, 21.486], [8.283, 3.257, 17.975], [3.074, 3.244, 19.84], [4.886, 8.539, 17.848], [10.057, 7.15, 18.174], [4.858, 6.02, 17.744], [3.098, 6.78, 23.498], [3.11, 0.532, 19.714], [4.844, -0.624, 19.358], [10.138, 3.24, 19.812], [6.599, 4.34, 23.446], [10.114, 5.742, 19.644], [6.598, 6.782, 23.503], [3.189, 7.188, 18.011], [6.604, 8.215, 21.975], [8.356, -0.875, 21.491], [1.352, -0.575, 19.395], [8.345, 4.627, 19.4], [6.597, 2.967, 21.972], [0.765, 1.459, 13.185], [10.096, 1.534, 23.499], [3.098, -0.909, 23.44], [8.35, 5.63, 23.074], [3.097, 1.532, 23.498], [3.127, 5.779, 19.544], [10.168, 8.47, 19.766], [1.35, 7.1, 21.676], [10.094, 4.341, 23.442], [3.101, 8.216, 21.973], [1.397, 0.836, 17.89], [7.125, 4.708, 15.932], [5.057, -0.794, 15.868], [7.345, -0.687, 15.404], [9.852, -0.635, 15.582], [8.23, 8.114, 13.569], [9.958, 3.732, 13.727], [4.8, 3.264, 17.881], [6.782, 7.213, 16.004], [2.289, 0.209, 13.359], [8.674, 1.242, 13.842], [10.242, 7.466, 16.041], [9.834, 2.062, 16.118], [8.325, 0.714, 17.748], [0.945, 9.034, 15.789], [1.492, 8.485, 13.959], [8.282, 0.975, 15.73], [8.34, 7.99, 15.31], [0.197, 4.444, 15.88], [7.434, -0.467, 12.841]]}, "run_times": ["melt and quench of 2 cells with the learned potential PET-MAD, 64 runs (164 atoms): 2,143 to 8,063 s each on 4 vCPUs (AMD EPYC, Intel Xeon).", "r²SCAN relaxation, 127 runs (164 atoms): 98 to 1,112 s each on 16 vCPUs (AMD EPYC, Intel Xeon).", "HSE06 single point, 3 runs (164 atoms): 463 to 929 s each on 16 vCPUs (AMD EPYC, Intel Xeon)."]}